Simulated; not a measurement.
{"material": "Sr₀.₅Pb₀.₅SnO₃/Ba₀.₅Ca₀.₅ZrO₃ on Sr₀.₅Pb₀.₅SnO₃(001)", "family": "junctions of perovskite oxides", "design": {"substrate": "Sr0.5Pb0.5SnO3", "face": "001", "first": "Sr0.5Pb0.5SnO3", "second": "Ba0.5Ca0.5ZrO3"}, "junction": "Sr₀.₅Pb₀.₅SnO₃/Ba₀.₅Ca₀.₅ZrO₃ on Sr₀.₅Pb₀.₅SnO₃(001)", "structure": "perovskite", "substrate": "Sr₀.₅Pb₀.₅SnO₃", "face": "(001)", "method": {"program": "dft", "version": "0.2.0 for most permittivities and relaxations of superlattices", "settings": "PAW at 520 eV. Each layer is relaxed in r²SCAN as a strained bulk crystal. Its band edges are those of a dielectric-dependent hybrid, which is PBE0 with its share of exact exchange set once to the inverse of the layer's electronic permittivity in r²SCAN. r²SCAN adds the shifts from a finer k-mesh and from spin–orbit coupling. The potentials at the atoms of an r²SCAN superlattice line up the two layers, whose middles are held while the interfaces relax, and the barriers are the mean of its two interfaces'."}, "check_against_measurements": {"summary": "The barrier for holes was compared with five measured junctions (Schafranek et al., 2011; Treske et al., 2015; Baniecki et al., 2017; Kim et al., 2019; Hoffmann et al., 2026), which are too few for a verdict. Two of the five are photoemission values that their authors think 0.3 and 0.4 eV too small, and two more junctions were left out since laboratories disagree. Its mean error was 0.58 eV in a value, more than the measured values' mean size of 0.34 eV, and 0.43 eV in a change between two junctions, which beats predicting no change (0.73 eV) only through one of the five. Two barriers calculated as 1.1 eV were measured as 0.16 and 0.30 eV, and one calculated as −0.54 eV as 0.15 eV. HSE06, which hadn't been chosen beforehand, did better on the same five, with 0.37 eV in a value and 0.16 eV in a change. The barrier for electrons did worse than predicting no change, with a mean error of 1.2 eV on six junctions, whose values were derived from valence offsets and gaps, or from tunnelling fits that their authors call underestimates (Kim et al., 2017 and 2019; Cho et al., 2021). Alloys and the gaps are unchecked.", "properties": {"barrier for holes": {"bar": "missed, with too few cases, an error in a change of 0.43 eV, against a bar of 0.35 and 0.73 for predicting no change, and an error in a value of 0.58 eV, against a bar of 0.17", "least_change_taken_as_resolved": "0.75 eV"}}, "failed": {"barrier for electrons": "an error in a change of 0.83 eV, against a bar of 0.13 and 0.27 for predicting no change"}}, "warnings": "An alloy is one small ordered cell, the interfaces are undoped, and the atoms don't vibrate. Whether a layer could be grown, or would relax its strain, separate or take another structure, is untested. Each bulk layer keeps a centre of inversion, so a ferroelectric is calculated unpolarised. The superlattice's free planes can polarise. In five junctions with a titanate, barring their moves in the plane changed the r²SCAN line-up by up to 0.05 eV. Relaxed in the DFT code's r²SCAN, eleven alloys' lattice constants lay from 0.1% below to 0.8% above the interpolated ones, so an alloy's strains can be out by that much. Two B cations in equal amounts are in rock-salt order, whose gap may be far from a random alloy's. The layers share an AO plane at one interface and a BO₂ plane at the other, and the barriers are the mean of the two. Those planes leave no charge even where the cations' valences differ, so any electron gas is left out.", "definitions": "The barrier for electrons is the second layer's conduction edge less the first's, and that for holes is the first's valence edge less the second's. Of the four methods, the last is the result, and the only one that the check against measurements speaks of. The substrate only sets the lattice in the plane. Strain is positive under tension, against a lattice that in an alloy is interpolated linearly between calculated ones.", "barriers_from_the_first_layer_into_the_second_eV": {"r²SCAN": {"electrons": 1.059, "holes": 0.741}, "HSE06": {"electrons": 1.216, "holes": 0.898}, "dielectric-dependent hybrid": {"electrons": 1.282, "holes": 0.981}, "that hybrid with spin–orbit coupling": {"electrons": 1.292, "holes": 0.964}}, "calculated_alignment": "straddling (type I)", "layers": [{"material": "Sr₀.₅Pb₀.₅SnO₃", "is_an_ordered_model_of_an_alloy": true, "strains_along_the_cell_vectors_in_the_plane_percent": [0.0, 0.0], "principal_strains_in_the_plane_percent": [-0.0, -0.0], "strain_along_the_growth_percent": -0.04, "mean_bonds_A": {"Sn–O": 2.064}, "mean_B_O_B_angles_degrees": {"in the plane": 159.1, "across the plane": 158.7}, "electronic_permittivity_r2scan": 4.73, "share_of_exact_exchange": 0.211, "orbitals_of_the_edges_r2scan": {"valence": {"O 2p": 0.749, "Sn 5p": 0.009, "Pb 6s": 0.234}, "conduction": {"O 2s": 0.147, "O 2p": 0.262, "Sn 5s": 0.53, "Sr 5s": 0.016, "Pb 6s": 0.041}}, "gap_eV": {"r²SCAN": 2.227, "HSE06": 2.91, "dielectric-dependent hybrid": 3.304, "that hybrid with spin–orbit coupling": 3.29}, "structure_before_relaxing_A": {"symbols": ["O", "O", "O", "O", "O", "O", "O", "O", "O", "O", "O", "O", "Sn", "Sn", "Sn", "Sn", "Sr", "Pb", "Sr", "Pb"], "cell": [[5.741, 0.0, 0.0], [0.0, 5.741, 0.0], [0.0, 0.0, 8.119]], "positions": [[1.291725, 1.578775, -0.202975], [4.162225, 1.291725, 0.202975], [1.578775, 4.449275, -0.202975], [4.449275, 4.162225, 0.202975], [0.28705, 0.0, 2.02975], [2.58345, 2.8705, 2.02975], [1.291725, 1.578775, 4.262475], [4.162225, 1.291725, 3.856525], [1.578775, 4.449275, 4.262475], [4.449275, 4.162225, 3.856525], [-0.28705, 0.0, 6.08925], [3.15755, 2.8705, 6.08925], [0.0, 0.0, 0.0], [2.8705, 2.8705, 0.0], [0.0, 0.0, 4.0595], [2.8705, 2.8705, 4.0595], [2.8705, 0.0, 2.02975], [0.0, 2.8705, 2.02975], [2.8705, 0.0, 6.08925], [0.0, 2.8705, 6.08925]]}, "structure_after_relaxing_A": {"symbols": ["O", "O", "O", "O", "O", "O", "O", "O", "O", "O", "O", "O", "Sn", "Sn", "Sn", "Sn", "Sr", "Pb", "Sr", "Pb"], "cell": [[5.741, 0.0, 0.0], [0.0, 5.741, 0.0], [0.0, 0.0, 8.115604]], "positions": [[1.287262, 1.582371, 7.800512], [4.112065, 1.24575, 0.253524], [1.628935, 4.49525, 7.86208], [4.453738, 4.158629, 0.315092], [0.378753, 0.066716, 2.028901], [2.495457, 2.912011, 2.028901], [1.287262, 1.582371, 4.372894], [4.112065, 1.24575, 3.804278], [1.628935, 4.49525, 4.311326], [4.453738, 4.158629, 3.74271], [5.362247, -0.066716, 6.086703], [3.245543, 2.828989, 6.086703], [0.0, 0.0, -0.0], [2.8705, 2.8705, -0.0], [0.0, 0.0, 4.057802], [2.8705, 2.8705, 4.057802], [2.8963, -0.130599, 2.028901], [-0.04305, 2.775096, 2.028901], [2.8447, 0.130599, 6.086703], [0.04305, 2.965904, 6.086703]]}}, {"material": "Ba₀.₅Ca₀.₅ZrO₃", "is_an_ordered_model_of_an_alloy": true, "strains_along_the_cell_vectors_in_the_plane_percent": [-1.17, -1.17], "principal_strains_in_the_plane_percent": [-1.17, -1.17], "strain_along_the_growth_percent": 1.69, "mean_bonds_A": {"Zr–O": 2.1}, "mean_B_O_B_angles_degrees": {"in the plane": 154.5, "across the plane": 156.8}, "electronic_permittivity_r2scan": 4.4, "share_of_exact_exchange": 0.227, "orbitals_of_the_edges_r2scan": {"valence": {"O 2p": 0.992}, "conduction": {"O 2p": 0.035, "Zr 4d": 0.964}}, "gap_eV": {"r²SCAN": 4.027, "HSE06": 5.024, "dielectric-dependent hybrid": 5.568, "that hybrid with spin–orbit coupling": 5.546}, "structure_before_relaxing_A": {"symbols": ["O", "O", "O", "O", "O", "O", "O", "O", "O", "O", "O", "O", "Zr", "Zr", "Zr", "Zr", "Ba", "Ca", "Ba", "Ca"], "cell": [[5.741, 0.0, 0.0], [0.0, 5.741, 0.0], [0.0, 0.0, 8.273245]], "positions": [[1.291725, 1.578775, -0.206835], [4.162225, 1.291725, 0.206835], [1.578775, 4.449275, -0.206835], [4.449275, 4.162225, 0.206835], [0.287044, 0.0, 2.068311], [2.583456, 2.8705, 2.068311], [1.291725, 1.578775, 4.343458], [4.162225, 1.291725, 3.929787], [1.578775, 4.449275, 4.343458], [4.449275, 4.162225, 3.929787], [-0.287044, 0.0, 6.204933], [3.157544, 2.8705, 6.204933], [0.0, 0.0, 0.0], [2.8705, 2.8705, 0.0], [0.0, 0.0, 4.136622], [2.8705, 2.8705, 4.136622], [2.8705, 0.0, 2.068311], [0.0, 2.8705, 2.068311], [2.8705, 0.0, 6.204933], [0.0, 2.8705, 6.204933]]}, "structure_after_relaxing_A": {"symbols": ["O", "O", "O", "O", "O", "O", "O", "O", "O", "O", "O", "O", "Zr", "Zr", "Zr", "Zr", "Ba", "Ca", "Ba", "Ca"], "cell": [[5.741, 0.0, 0.0], [0.0, 5.741, 0.0], [0.0, 0.0, 8.353913]], "positions": [[1.151281, 1.719283, 7.935888], [4.063008, 1.192487, 0.000154], [1.677992, 4.548513, 8.353759], [4.589719, 4.021717, 0.418025], [0.182687, 0.387054, 2.088478], [2.483152, 2.687876, 2.088478], [1.151281, 1.719283, 4.594982], [4.063008, 1.192487, 4.176802], [1.677992, 4.548513, 4.177111], [4.589719, 4.021717, 3.758932], [5.558313, -0.387054, 6.265435], [3.257848, 3.053124, 6.265435], [-0.0, 0.0, -0.0], [2.8705, 2.8705, -0.0], [-0.0, 0.0, 4.176957], [2.8705, 2.8705, 4.176957], [2.94221, -0.071778, 2.088478], [0.087847, 2.782339, 2.088478], [2.79879, 0.071778, 6.265435], [-0.087847, 2.958661, 6.265435]]}}], "superlattice": {"thicknesses_A": {"Ba₀.₅Ca₀.₅ZrO₃": 23.0, "Sr₀.₅Pb₀.₅SnO₃": 26.4}, "atoms_held": [1, 3, 6, 8, 11, 14, 17, 20, 23, 26, 29, 31, 34, 36, 39, 42, 45, 48, 51, 53, 56, 59, 63, 66, 70, 73, 76, 79, 82, 85, 89, 92, 95, 98, 102, 105, 108, 111, 115, 118], "structure_before_relaxing_A": {"symbols": ["O", "O", "O", "O", "O", "O", "O", "O", "O", "O", "O", "O", "O", "O", "O", "O", "O", "O", "O", "O", "O", "O", "O", "O", "O", "O", "O", "O", "O", "O", "O", "O", "O", "Zr", "Zr", "Zr", "Zr", "Zr", "Zr", "Zr", "Zr", "Zr", "Zr", "Zr", "Ba", "Ba", "Ba", "Ca", "Ca", "Ca", "Ba", "Ba", "Ca", "Ca", "Ca", "O", "O", "O", "O", "O", "O", "O", "O", "O", "O", "O", "O", "O", "O", "O", "O", "O", "O", "O", "O", "O", "O", "O", "O", "O", "O", "O", "O", "O", "O", "O", "O", "O", "O", "O", "O", "O", "O", "O", "Sn", "Sn", "Sn", "Sn", "Sn", "Sn", "Sn", "Sn", "Sn", "Sn", "Sn", "Sn", "Sn", "Sr", "Sr", "Sr", "Pb", "Pb", "Pb", "Sr", "Sr", "Sr", "Sr", "Pb", "Pb", "Pb"], "cell": [[5.741, 0.0, 0.0], [0.0, 5.741, 0.0], [0.0, 0.0, 49.348974]], "positions": [[1.151281, 1.719283, 48.930949], [1.151281, 1.719283, 7.935888], [1.151281, 1.719283, 16.289801], [4.063008, 1.192487, 8.354067], [4.063008, 1.192487, 16.70798], [1.677992, 4.548513, 49.34882], [1.677992, 4.548513, 8.353759], [1.677992, 4.548513, 16.707672], [4.589719, 4.021717, 8.771938], [4.589719, 4.021717, 17.125851], [0.182687, 0.387054, 2.088478], [0.182687, 0.387054, 10.442391], [0.182687, 0.387054, 18.796304], [2.483152, 2.687876, 2.088478], [2.483152, 2.687876, 10.442391], [2.483152, 2.687876, 18.796304], [1.151281, 1.719283, 4.594982], [1.151281, 1.719283, 12.948895], [1.151281, 1.719283, 21.302808], [4.063008, 1.192487, 4.176802], [4.063008, 1.192487, 12.530715], [4.063008, 1.192487, 20.884628], [1.677992, 4.548513, 4.177111], [1.677992, 4.548513, 12.531024], [1.677992, 4.548513, 20.884937], [4.589719, 4.021717, 3.758932], [4.589719, 4.021717, 12.112845], [4.589719, 4.021717, 20.466758], [5.558313, 5.353946, 6.265435], [5.558313, 5.353946, 14.619348], [3.257848, 3.053124, 6.265435], [3.257848, 3.053124, 14.619348], [3.257848, 3.053124, 22.973261], [0.0, 0.0, -0.0], [0.0, 0.0, 8.353913], [0.0, 0.0, 16.707826], [2.8705, 2.8705, 8.353913], [2.8705, 2.8705, 16.707826], [0.0, 0.0, 4.176957], [0.0, 0.0, 12.53087], [0.0, 0.0, 20.884783], [2.8705, 2.8705, 4.176957], [2.8705, 2.8705, 12.53087], [2.8705, 2.8705, 20.884783], [2.94221, 5.669222, 2.088478], [2.94221, 5.669222, 10.442391], [2.94221, 5.669222, 18.796304], [0.087847, 2.782339, 2.088478], [0.087847, 2.782339, 10.442391], [0.087847, 2.782339, 18.796304], [2.79879, 0.071778, 6.265435], [2.79879, 0.071778, 14.619348], [5.653153, 2.958661, 6.265435], [5.653153, 2.958661, 14.619348], [5.653153, 2.958661, 22.973261], [1.287262, 1.582371, 24.68707], [1.287262, 1.582371, 32.802674], [1.287262, 1.582371, 40.918278], [4.112065, 1.24575, 25.255686], [4.112065, 1.24575, 33.37129], [4.112065, 1.24575, 41.486894], [4.112065, 1.24575, 0.253524], [1.628935, 4.49525, 24.748638], [1.628935, 4.49525, 32.864242], [1.628935, 4.49525, 40.979846], [4.453738, 4.158629, 25.317254], [4.453738, 4.158629, 33.432858], [4.453738, 4.158629, 41.548462], [4.453738, 4.158629, 0.315092], [0.378753, 0.066716, 27.031063], [0.378753, 0.066716, 35.146667], [0.378753, 0.066716, 43.262271], [2.495457, 2.912011, 27.031063], [2.495457, 2.912011, 35.146667], [2.495457, 2.912011, 43.262271], [1.287262, 1.582371, 29.375056], [1.287262, 1.582371, 37.49066], [1.287262, 1.582371, 45.606264], [4.112065, 1.24575, 28.80644], [4.112065, 1.24575, 36.922044], [4.112065, 1.24575, 45.037648], [1.628935, 4.49525, 29.313488], [1.628935, 4.49525, 37.429092], [1.628935, 4.49525, 45.544696], [4.453738, 4.158629, 28.744872], [4.453738, 4.158629, 36.860476], [4.453738, 4.158629, 44.97608], [5.362247, 5.674284, 22.973261], [5.362247, 5.674284, 31.088865], [5.362247, 5.674284, 39.204469], [5.362247, 5.674284, 47.320073], [3.245543, 2.828989, 31.088865], [3.245543, 2.828989, 39.204469], [3.245543, 2.828989, 47.320073], [0.0, 0.0, 25.002162], [0.0, 0.0, 33.117766], [0.0, 0.0, 41.23337], [2.8705, 2.8705, 25.002162], [2.8705, 2.8705, 33.117766], [2.8705, 2.8705, 41.23337], [2.8705, 2.8705, -0.0], [0.0, 0.0, 29.059964], [0.0, 0.0, 37.175568], [0.0, 0.0, 45.291172], [2.8705, 2.8705, 29.059964], [2.8705, 2.8705, 37.175568], [2.8705, 2.8705, 45.291172], [2.8963, 5.610401, 27.031063], [2.8963, 5.610401, 35.146667], [2.8963, 5.610401, 43.262271], [5.69795, 2.775096, 27.031063], [5.69795, 2.775096, 35.146667], [5.69795, 2.775096, 43.262271], [2.8447, 0.130599, 22.973261], [2.8447, 0.130599, 31.088865], [2.8447, 0.130599, 39.204469], [2.8447, 0.130599, 47.320073], [0.04305, 2.965904, 31.088865], [0.04305, 2.965904, 39.204469], [0.04305, 2.965904, 47.320073]]}, "structure_after_relaxing_A": {"symbols": ["O", "O", "O", "O", "O", "O", "O", "O", "O", "O", "O", "O", "O", "O", "O", "O", "O", "O", "O", "O", "O", "O", "O", "O", "O", "O", "O", "O", "O", "O", "O", "O", "O", "Zr", "Zr", "Zr", "Zr", "Zr", "Zr", "Zr", "Zr", "Zr", "Zr", "Zr", "Ba", "Ba", "Ba", "Ca", "Ca", "Ca", "Ba", "Ba", "Ca", "Ca", "Ca", "O", "O", "O", "O", "O", "O", "O", "O", "O", "O", "O", "O", "O", "O", "O", "O", "O", "O", "O", "O", "O", "O", "O", "O", "O", "O", "O", "O", "O", "O", "O", "O", "O", "O", "O", "O", "O", "O", "O", "Sn", "Sn", "Sn", "Sn", "Sn", "Sn", "Sn", "Sn", "Sn", "Sn", "Sn", "Sn", "Sn", "Sr", "Sr", "Sr", "Pb", "Pb", "Pb", "Sr", "Sr", "Sr", "Sr", "Pb", "Pb", "Pb"], "cell": [[5.741, 0.0, 0.0], [0.0, 5.741, 0.0], [0.0, 0.0, 49.348974]], "positions": [[1.310604, 1.596864, 49.087554], [1.151281, 1.719283, 7.935888], [1.141466, 1.723082, 16.305905], [4.063008, 1.192487, 8.354067], [4.055708, 1.189587, 16.751951], [1.693219, 4.50311, 49.202083], [1.677992, 4.548513, 8.353759], [1.679556, 4.553281, 16.694439], [4.589719, 4.021717, 8.771938], [4.587061, 4.017466, 17.124538], [0.208352, 0.310687, 2.106895], [0.182687, 0.387054, 10.442391], [0.208883, 0.355879, 18.811629], [2.456306, 2.760497, 2.089898], [2.483152, 2.687876, 10.442391], [2.462695, 2.749033, 18.818705], [1.138292, 1.72108, 4.573245], [1.151281, 1.719283, 12.948895], [1.172731, 1.719547, 21.298192], [4.060707, 1.188649, 4.128039], [4.063008, 1.192487, 12.530715], [4.024936, 1.146889, 20.854676], [1.690355, 4.55808, 4.218893], [1.677992, 4.548513, 12.531024], [1.710865, 4.569938, 21.117274], [4.596725, 4.000395, 3.783567], [4.589719, 4.021717, 12.112845], [4.640146, 3.993562, 20.478875], [5.545722, 5.357049, 6.271265], [5.558313, 5.353946, 14.619348], [3.2586, 3.034909, 6.261964], [3.257848, 3.053124, 14.619348], [3.35992, 2.90982, 22.96504], [0.014017, -0.011898, 0.020868], [0.0, 0.0, 8.353913], [-0.003531, -0.010052, 16.718458], [2.8705, 2.8705, 8.353913], [2.862346, 2.870282, 16.717989], [-0.007774, -0.025475, 4.182097], [0.0, 0.0, 12.53087], [0.00882, 0.028641, 20.9183], [2.859265, 2.869433, 4.176912], [2.8705, 2.8705, 12.53087], [2.904387, 2.877428, 20.913971], [2.91504, 5.658871, 2.066399], [2.94221, 5.669222, 10.442391], [2.930278, 5.649948, 18.830104], [0.046903, 2.710555, 2.119824], [0.087847, 2.782339, 10.442391], [0.074288, 2.755164, 18.784398], [2.801091, 0.078166, 6.264898], [2.79879, 0.071778, 14.619348], [5.651856, 2.958369, 6.259709], [5.653153, 2.958661, 14.619348], [5.7748, 3.0775, 22.955921], [1.204859, 1.651037, 24.542642], [1.287262, 1.582371, 32.802674], [1.284612, 1.585118, 40.913433], [4.054737, 1.185776, 25.186316], [4.112065, 1.24575, 33.37129], [4.109239, 1.239228, 41.479363], [4.13527, 1.252517, 0.104318], [1.621998, 4.484306, 24.700644], [1.628935, 4.49525, 32.864242], [1.634089, 4.497591, 40.991806], [4.4914, 4.112122, 25.31472], [4.453738, 4.158629, 33.432858], [4.460169, 4.153232, 41.547941], [4.570546, 4.031848, 0.446591], [0.388724, 0.070815, 26.995223], [0.378753, 0.066716, 35.146667], [0.373467, 0.090149, 43.258698], [2.496192, 2.887983, 26.996126], [2.495457, 2.912011, 35.146667], [2.502241, 2.885583, 43.263231], [1.2899, 1.576808, 29.371013], [1.287262, 1.582371, 37.49066], [1.284994, 1.585657, 45.626342], [4.104367, 1.227016, 28.797172], [4.112065, 1.24575, 36.922044], [4.101604, 1.231437, 45.08719], [1.636946, 4.492645, 29.278355], [1.628935, 4.49525, 37.429092], [1.652462, 4.512826, 45.502598], [4.462495, 4.148271, 28.720411], [4.453738, 4.158629, 36.860476], [4.46714, 4.144091, 44.956339], [5.383612, 5.472404, 22.9579], [5.370721, 5.665844, 31.078071], [5.362247, 5.674284, 39.204469], [5.417187, 5.61843, 47.308387], [3.243595, 2.832981, 31.078204], [3.245543, 2.828989, 39.204469], [3.248169, 2.918017, 47.327924], [-0.00267, 0.00319, 24.964584], [0.0, 0.0, 33.117766], [0.000261, -0.000474, 41.230431], [2.869503, 2.864757, 24.956209], [2.8705, 2.8705, 33.117766], [2.87353, 2.868095, 41.234162], [2.898659, 2.86794, 0.042662], [0.005051, -0.000294, 29.038806], [0.0, 0.0, 37.175568], [0.004757, -0.012128, 45.28318], [2.87301, 2.85838, 29.038949], [2.8705, 2.8705, 37.175568], [2.872846, 2.874536, 45.297335], [2.909637, 5.581928, 27.014612], [2.8963, 5.610401, 35.146667], [2.899814, 5.610406, 43.266232], [5.706721, 2.792438, 26.993086], [5.69795, 2.775096, 35.146667], [5.709822, 2.768125, 43.257063], [2.850064, 0.15023, 22.980764], [2.844402, 0.12429, 31.077872], [2.8447, 0.130599, 39.204469], [2.852839, 0.130013, 47.29936], [0.042177, 2.964444, 31.079901], [0.04305, 2.965904, 39.204469], [0.018892, 2.933268, 47.343469]]}}, "run_times": ["r²SCAN relaxation of a strained layer in the DFT code, 4 runs (20 atoms): 52 to 153 s each on 16 vCPUs (AMD EPYC, Intel Xeon).", "r²SCAN bands and permittivity of a strained layer in the DFT code, 2 runs (20 atoms): 144 to 213 s each on 16 vCPUs (Intel Xeon).", "r²SCAN, HSE06, dielectric-dependent hybrid and spin–orbit levels of a strained layer in the DFT code, 2 runs (20 atoms): 189 to 219 s each on 16 vCPUs (Intel Xeon).", "r²SCAN relaxation of the superlattice (120 atoms): 306 s on 16 vCPUs (Intel Xeon)."]}